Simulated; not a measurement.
{"step": "AlH2(CH2CHCH2)* → AlH2* + CH2CHCH2*", "face": "RhAl(110)", "about": "Part of a network of reactions for the thermal atomic layer deposition of RhAl on itself. The slab was cut from the crystal at rev-vdW-DF2's lattice (a = 2.990 Å), and is 6.4 Å thick, with its lowest 50% of atoms held and Al and Rh outermost. In rev-vdW-DF2 it had the lowest surface energy of 8 endings of 5 low-index faces that aren't polar, each in its smallest cell, at chemical potentials midway between those of the film's equilibria with its two neighbouring solids. In rev-vdW-DF2's tests of this slab with Cl, CO and an adatom, a finer k-mesh than the energies' moved an energy of adsorption by up to 0.04 eV (2.3%), a wider cell (where the site was the same) by 0.009 eV (0.5%), and more held layers by 0.06 eV (3.7%), where the percentages are of those energies' mean size.", "method": "Plane-wave PAW DFT in our DFT code. rev-vdW-DF2 made the structures and vibrations, from starts that learned potentials proposed, and r²SCAN+rVV10, optB88-vdW and RPBE are single points on those structures. optB88-vdW is close kin to rev-vdW-DF2, so their agreement shows little, and RPBE has no dispersion, so it binds large fragments too weakly. A star marks what is adsorbed. Each fragment is alone in its cell on a clean face, where a film that grows is crowded and rough. Energies are electronic, with no zero-point energy unless they say so. The slab is Al32Rh32, with its lowest 32 atoms held, in a cell of 1.01 nm² by 25 Å, with a dipole correction. Its k-mesh is 2×2 shifted for structures and 3×3 for energies, which are extrapolated from a Gaussian smearing of 0.2 eV. Each energy had a search for lower electronic states. rev-vdW-DF2's also tested for a magnet, and the other methods have spin only where it found one. Wavenumbers are with the slab held still, so by the reduced mass the stretch of a bond to one of its atoms is too low, by up to about half where that atom is much the lighter. Reactants and products are each at their lowest found, and apart, from runs that aren't among those timed here. Free molecules and solids were relaxed in rev-vdW-DF2 too, in cells and meshes of their own, and each method has one cutoff for them and the slab. Atoms count as bonded within 1.22 times the sum of their covalent radii plus 0.1 Å, and hollows of different stacking aren't told apart.", "search": "The learned potential PET-MAD began 32 scans, and refined the lowest, which it also tried at 24 other places. Another learned potential climbed from 32 copies of the lowest tops. DFT tried 2 of the lowest paths, and a lower one may exist. Moves between sites and conformers are taken to be faster than the step. One calculator jumped between all these structures, which is the likely cause of any warning on its trajectory's energy.", "known_errors": ["Against 15 barriers of small molecules on Ru, Rh, Ir and NiAl, derived from measurements (three are those of functionals that match molecular beams, one of them RPBE), the mean absolute error was 0.41 eV (46% of the mean size) in rev-vdW-DF2, 0.50 (55%) in r²SCAN+rVV10, 0.35 (39%) in optB88-vdW and 0.16 (18%) in RPBE. On average rev-vdW-DF2 put the 7 from the gas 0.56 eV (77%) too low, the 5 splittings on the surface 0.29 eV (31%) too low and the 3 recombinations 0.28 eV (22%) too high. In rev-vdW-DF2, 29 differences between them of over 0.2 eV (0.87 on average) were 58% off, and 86% had the right sign. So rev-vdW-DF2 missed our pass mark (0.2 eV and 25%, with differences under 50% off and 85% right in sign). RPBE met it. Trends between faces are barely tested. No measured case had a halogen, a precursor or a large ligand, or was on Mo or a silicide.", "In all 26 whole reactions that were checked against tabulated enthalpies (of metal halides, carbonyls and RuO₄), all four methods put the way from the gaseous precursor to the film too far uphill, by a mean 1.6 to 1.9 eV a molecule (47% to 57% of the mean size). Their spread doesn't show this error, and how it's shared among the steps is unknown.", "A random 162 steps were searched again on PET-MAD alone, about three times as hard and from another seed. In rev-vdW-DF2 its top was over 0.1 eV lower (about 14% of a typical barrier) in 24, and that much higher in 11. Only 10 of the lower ones were converged saddles that lead to the products, and those were at most 0.5 eV lower.", "As a test of the program alone, VASP made r²SCAN+rVV10 single points on the same structures for 1099 steps of smaller fragments without spin. Its barriers differed from our DFT code's by a mean 0.004 eV (0.6% of their mean size), and by at most 0.03."], "outcome": "The top is a saddle that was converged on DFT's forces, with a negative curvature along its mode. DFT relaxations from its two sides gave the structures before and after it. Those could stop at 0.05 eV/Å, so either may be a shelf and no true minimum.", "top_above_the_reactants_eV": {"rev-vdW-DF2": 0.33, "r²SCAN+rVV10": 0.35, "optB88-vdW": 0.39, "RPBE": 0.79, "range": "0.46 eV, 99% of their mean size (0.06 eV without RPBE)"}, "top_above_the_free_molecule_eV": {"rev-vdW-DF2": -2.9, "r²SCAN+rVV10": -3.3, "optB88-vdW": -2.69, "RPBE": -1.65, "range": "1.65 eV, 63% of their mean size (0.61 eV without RPBE)", "signs": "agree"}, "reaction_energy_eV": {"rev-vdW-DF2": -0.17, "r²SCAN+rVV10": -0.12, "optB88-vdW": -0.11, "RPBE": 0.18, "range": "0.35 eV, 241% of their mean size (0.06 eV without RPBE)", "signs": "differ, but only by RPBE's"}, "rates": {"about": "By transition-state theory, at kT/h over the highest in free energy of the top and the two sides, with no tunnelling, diffusion or count of equivalent paths. Where two fragments meet, a constant is per site, and is to be multiplied by both coverages. The adsorbate's atoms vibrate harmonically on a rigid slab, with imaginary modes and those under 50 cm⁻¹ raised to that, which understates the entropy of what is loosely bound.", "°C": [200, 300, 400], "forward": {"rev-vdW-DF2_zero_point_change_to_the_top_eV": -0.01, "rev-vdW-DF2_prefactor_over_the_top_at_300_°C_per_s": "8.5e+10", "log10_rate_constant_per_s": {"rev-vdW-DF2": [7.6, 8.1, 8.5], "r²SCAN+rVV10": [7.4, 7.9, 8.4], "optB88-vdW": [7.0, 7.6, 8.1], "RPBE": [2.7, 4.1, 5.0], "range": [4.9, 4.0, 3.5], "range_without_RPBE": [0.6, 0.5, 0.4]}}, "backward": {"rev-vdW-DF2_zero_point_change_to_the_top_eV": -0.03, "rev-vdW-DF2_prefactor_over_the_top_at_300_°C_per_s": "1.2e+12", "log10_rate_constant_per_s": {"rev-vdW-DF2": [7.1, 7.9, 8.5], "r²SCAN+rVV10": [7.4, 8.2, 8.8], "optB88-vdW": [7.1, 8.0, 8.6], "RPBE": [5.9, 7.0, 7.7], "range": [1.5, 1.2, 1.1], "range_without_RPBE": [0.3, 0.3, 0.3]}}, "from_the_gas": {"about": "Of an ideal gas that is trapped at every collision, and then either leaves or takes this step, on 15 sites a nm².", "collisions_per_site_and_s_at_10_Pa": [9600.0, 8800.0, 8100.0], "log10_chance_per_collision": {"rev-vdW-DF2": [0.0, 0.0, 0.0], "r²SCAN+rVV10": [0.0, 0.0, 0.0], "optB88-vdW": [0.0, 0.0, 0.0], "RPBE": [0.0, 0.0, 0.0], "range": [0.0, 0.0, 0.0], "range_without_RPBE": [0.0, 0.0, 0.0]}}}, "in_rev-vdW-DF2": {"apart": {"AlH2(CH2CHCH2)*": "Al to 2 Al and 2 Rh; H to 1 Rh (×2)", "AlH2*": "Al to 2 Al and 2 Rh; H to 1 Rh", "CH2CHCH2*": "C to 1 Rh (×3)"}, "along_the_path": {"before": {"eV_against_the_top_on_the_structures_mesh": -0.19, "parting_Al1–C7_Å": 2.15, "bonded": "Al to 2 Al and 2 Rh; C to 1 Rh (×2); C to 1 Al; H to 1 Rh"}, "top": {"eV_against_the_top_on_the_structures_mesh": 0.0, "parting_Al1–C7_Å": 2.9, "bonded": "Al to 2 Al and 2 Rh; C to 1 Rh (×2); C to 1 Al; H to 1 Rh"}, "after": {"eV_against_the_top_on_the_structures_mesh": -0.38, "parting_Al1–C7_Å": 4.5, "bonded": "Al to 2 Al and 2 Rh; C to 1 Rh (×3); H to 1 Rh"}}, "at_the_top": {"bonds_to_the_slab_Å": {"Al1–Rh(s)": [2.41, 2.5], "Al1–Al(s)": [2.78, 2.94], "C2–Rh(s)": [2.25], "C5–Rh(s)": [2.26], "C7–Al(s)": [2.13], "H11–Rh(s)": [1.65]}, "own_bonds_Å": {"C2–C5": 1.41, "C5–C7": 1.48, "Al1–H10": 1.59, "Al1–H11": 2.0}, "bader_charge_e": 0.16, "bader_charges_e": {"Al1": 1.89, "C2": -0.14, "C5": -0.09, "C7": -0.56}, "work_function_eV": {"clean": 5.05, "with_it": 4.57}, "d_band_centre_of_the_bonded_atoms_when_clean_eV": -1.61, "largest_move_of_a_slab_atom_Å": 0.16, "wavenumbers_cm-1": "109i 105 133 158 182 281 299 320 334 429 468 470 479 559 649 756 888 914 928 953 999 1148 1190 1333 1386 1449 1723 1865 2817 2882 2992 2994 3075", "structure_Å": "Al1 0.00 0.00 1.85; C2 -4.79 1.62 2.11; H3 -4.89 2.68 2.37; H4 -5.61 0.99 2.46; C5 -3.50 1.05 2.03; H6 -3.40 0.00 2.33; C7 -2.24 1.83 2.00; H8 -1.55 1.60 2.85; H9 -2.44 2.92 2.08; H10 0.05 -0.05 3.43; H11 0.97 1.73 1.55; Al(s) -1.64 1.31 0.03; Al(s) 1.88 -1.23 -0.05; Rh(s) -0.74 -1.14 -0.14; Rh(s) 1.03 1.28 -0.04; Rh(s) -4.30 1.28 -0.06"}}, "notes": ["No barrier was sought between the gas and its adsorbed state."], "run_times": ["a search for a fragment's poses with the learned potential PET-MAD (75 atoms): 499 s on 16 vCPUs (Intel Xeon).", "a search for a step's saddles with the learned potential PET-MAD (75 atoms): 1,382 s on 16 vCPUs (AMD EPYC).", "rev-vdW-DF2 search for a saddle and its ends in our DFT code, with the learned potential PET-MAD choosing the steps (75 atoms): 992 s on 16 vCPUs (Intel Xeon).", "rev-vdW-DF2 relaxation of a slab in our DFT code (64 atoms): 21 s on 16 vCPUs (AMD EPYC).", "rev-vdW-DF2 single point on a slab in our DFT code, with a search for lower electronic states, 3 runs (64 to 75 atoms): 12 to 439 s each on 16 vCPUs (AMD EPYC, Intel Xeon).", "r²SCAN+rVV10 single point on a slab in our DFT code, with a search for lower electronic states, 2 runs (64 to 75 atoms): 72 to 161 s each on 16 vCPUs (AMD EPYC, Intel Xeon).", "optB88-vdW single point on a slab in our DFT code, with a search for lower electronic states, 2 runs (64 to 75 atoms): 21 to 103 s each on 16 vCPUs (AMD EPYC).", "RPBE single point on a slab in our DFT code, with a search for lower electronic states, 2 runs (64 to 75 atoms): 18 to 43 s each on 16 vCPUs (AMD EPYC, Intel Xeon).", "searches for saddles and their ends with a learned potential, and not DFT (75 atoms): 27 s on one shared H100.", "rev-vdW-DF2 force constants of an adsorbate by finite differences in our DFT code, 2 runs (75 atoms): 354 to 692 s each on 16 vCPUs (AMD EPYC, Intel Xeon)."]}